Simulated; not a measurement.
{"series": "Permittivity and gap: anatase TiO₂ with n times 1 Zn for Ti and 2 F for O, in the lowest arrangement found, stress-free", "what_changes": "the share", "about": "These values are gathered from the members' own records, and the series may have further members that aren't given here. A pair of members is compared in the methods that have both. The methods disagree on it if two put it in opposite orders, each by more than any stated margin, and it's otherwise too close to tell if one is within that margin. Signs are counted likewise. A percentage is null where the mean size is within the margin. Agreement between methods doesn't show that they're right.", "quantities": [{"quantity": "1000 over the mean static permittivity", "methods_and_checks": [{"for": ["n = 0"], "about": "DFT in VASP at 0 K, in small ordered cells, from structures that the learned potential PET-MAD proposed. Each functional has its own relaxations. A ferroelectric cell's permittivity is that of one frozen domain. So a dopant or strain that makes it more polar can lower it here, and yet raise it at room temperature, by bringing the Curie point nearer. No such permittivity has a check against measurements. Of the checks against measurements that bear on such cells, r²SCAN+rVV10 passed 1 and missed 2, as the members' records say."}, {"for": ["n = 1 in 16 formula units, Ti₁₅ZnO₃₀F₂", "n = 1 in 8 formula units, Ti₇ZnO₁₄F₂"], "about": "DFT in VASP at 0 K, in small ordered cells, from structures that the learned potential PET-MAD proposed. Each functional has its own relaxations. A ferroelectric cell's permittivity is that of one frozen domain. So a dopant or strain that makes it more polar can lower it here, and yet raise it at room temperature, by bringing the Curie point nearer. No such permittivity has a check against measurements. Of the checks against measurements that bear on such cells, r²SCAN+rVV10 passed 1 and missed 3, as the members' records say. It missed the check of changes with doping and alloying. A doped cell is one arrangement in one shape of cell, either of which can decide the sign of a change."}], "members": [{"member": "n = 0", "r²SCAN+rVV10": 21.0, "PBEsol": 19.3, "LDA": 22.4}, {"member": "n = 1 in 16 formula units, Ti₁₅ZnO₃₀F₂", "r²SCAN+rVV10": 22.6, "PBEsol": 20.7, "LDA": 24.6}, {"member": "n = 1 in 8 formula units, Ti₇ZnO₁₄F₂", "r²SCAN+rVV10": 21.8, "PBEsol": 20.0, "LDA": 25.0}], "agreement": {"margin": 0.4, "all methods": {"on_each_member's_sign": {"agree": 3, "disagree": 0}, "on_each_pair's_order": {"agree": 2, "disagree": 0, "too_close_to_tell": 1}}, "PBEsol against r²SCAN+rVV10": {"on_each_member's_sign": {"agree": 3, "disagree": 0}, "on_each_pair's_order": {"agree": 3, "disagree": 0}, "mean_difference": -1.8, "mean_absolute_difference_as_percent_of_the_mean_size": 8.3, "mean_absolute_difference_in_changes_between_members_as_percent_of_their_mean_size": 12.5}, "LDA against r²SCAN+rVV10": {"on_each_member's_sign": {"agree": 3, "disagree": 0}, "on_each_pair's_order": {"agree": 2, "disagree": 0, "too_close_to_tell": 1}, "mean_difference": 2.2, "mean_absolute_difference_as_percent_of_the_mean_size": 10.1, "mean_absolute_difference_in_changes_between_members_as_percent_of_their_mean_size": 112.5}}}, {"quantity": "the permittivity between fields of ±1 MV/cm along the most polarisable axis", "methods_and_checks": [{"for": ["n = 0"], "about": "DFT in VASP at 0 K, in small ordered cells, from structures that the learned potential PET-MAD proposed. Each functional has its own relaxations. Of the checks against measurements that bear on such cells, r²SCAN+rVV10 passed none and missed 1, as the members' records say."}, {"for": ["n = 1 in 16 formula units, Ti₁₅ZnO₃₀F₂", "n = 1 in 8 formula units, Ti₇ZnO₁₄F₂"], "about": "DFT in VASP at 0 K, in small ordered cells, from structures that the learned potential PET-MAD proposed. Each functional has its own relaxations. Of the checks against measurements that bear on such cells, r²SCAN+rVV10 passed none and missed 1, as the members' records say. A doped cell is one arrangement in one shape of cell, either of which can decide the sign of a change."}], "members": [{"member": "n = 0", "r²SCAN+rVV10": 57.3, "PBEsol": 62.6, "LDA": 53.1}, {"member": "n = 1 in 16 formula units, Ti₁₅ZnO₃₀F₂", "r²SCAN+rVV10": 53.2, "PBEsol": 58.1, "LDA": 47.9}, {"member": "n = 1 in 8 formula units, Ti₇ZnO₁₄F₂", "r²SCAN+rVV10": 55.6, "PBEsol": 60.0, "LDA": 47.0}], "agreement": {"margin": 1.6, "all methods": {"on_each_member's_sign": {"agree": 3, "disagree": 0}, "on_each_pair's_order": {"agree": 2, "disagree": 0, "too_close_to_tell": 1}}, "PBEsol against r²SCAN+rVV10": {"on_each_member's_sign": {"agree": 3, "disagree": 0}, "on_each_pair's_order": {"agree": 3, "disagree": 0}, "mean_difference": 4.87, "mean_absolute_difference_as_percent_of_the_mean_size": 8.8, "mean_absolute_difference_in_changes_between_members_as_percent_of_their_mean_size": 22.0}, "LDA against r²SCAN+rVV10": {"on_each_member's_sign": {"agree": 3, "disagree": 0}, "on_each_pair's_order": {"agree": 2, "disagree": 0, "too_close_to_tell": 1}, "mean_difference": -6.03, "mean_absolute_difference_as_percent_of_the_mean_size": 10.9, "mean_absolute_difference_in_changes_between_members_as_percent_of_their_mean_size": 107.3}}}, {"quantity": "the gap, in eV", "methods_and_checks": [{"for": ["n = 0"], "about": "DFT in VASP at 0 K, in small ordered cells, from structures that the learned potential PET-MAD proposed. Each functional has its own relaxations, but for the hybrids and any G₀W₀, which are on the r²SCAN+rVV10 structures. Of the checks against measurements that bear on such cells, HSE06 passed 1 and missed none, as the members' records say."}, {"for": ["n = 1 in 16 formula units, Ti₁₅ZnO₃₀F₂", "n = 1 in 8 formula units, Ti₇ZnO₁₄F₂"], "about": "DFT in VASP at 0 K, in small ordered cells, from structures that the learned potential PET-MAD proposed. Each functional has its own relaxations, but for the hybrids and any G₀W₀, which are on the r²SCAN+rVV10 structures. Of the checks against measurements that bear on such cells, HSE06 passed 1 and missed none, as the members' records say. A doped cell is one arrangement in one shape of cell, either of which can decide the sign of a change."}], "members": [{"member": "n = 0", "r²SCAN+rVV10": 2.55, "PBEsol": 2.14, "LDA": 2.11, "HSE06": 3.69, "dielectric-dependent hybrid": 3.5, "G₀W₀": 3.91}, {"member": "n = 1 in 16 formula units, Ti₁₅ZnO₃₀F₂", "r²SCAN+rVV10": 2.44, "PBEsol": 2.04, "LDA": 1.98, "HSE06": 3.64, "dielectric-dependent hybrid": 3.53}, {"member": "n = 1 in 8 formula units, Ti₇ZnO₁₄F₂", "r²SCAN+rVV10": 2.42, "PBEsol": 2.04, "LDA": 1.99, "HSE06": 3.61, "dielectric-dependent hybrid": 3.6}], "agreement": {"margin": 0.02, "all methods": {"on_each_member's_sign": {"agree": 3, "disagree": 0}, "on_each_pair's_order": {"agree": 0, "disagree": 3}}, "PBEsol against r²SCAN+rVV10": {"on_each_member's_sign": {"agree": 3, "disagree": 0}, "on_each_pair's_order": {"agree": 2, "disagree": 0, "too_close_to_tell": 1}, "mean_difference": -0.397, "mean_absolute_difference_as_percent_of_the_mean_size": 16.1, "mean_absolute_difference_in_changes_between_members_as_percent_of_their_mean_size": 23.1}, "LDA against r²SCAN+rVV10": {"on_each_member's_sign": {"agree": 3, "disagree": 0}, "on_each_pair's_order": {"agree": 2, "disagree": 0, "too_close_to_tell": 1}, "mean_difference": -0.443, "mean_absolute_difference_as_percent_of_the_mean_size": 17.9, "mean_absolute_difference_in_changes_between_members_as_percent_of_their_mean_size": 23.1}, "HSE06 against r²SCAN+rVV10": {"on_each_member's_sign": {"agree": 3, "disagree": 0}, "on_each_pair's_order": {"agree": 2, "disagree": 0, "too_close_to_tell": 1}, "mean_difference": 1.18, "mean_absolute_difference_as_percent_of_the_mean_size": 47.6, "mean_absolute_difference_in_changes_between_members_as_percent_of_their_mean_size": 46.2}, "dielectric-dependent hybrid against r²SCAN+rVV10": {"on_each_member's_sign": {"agree": 3, "disagree": 0}, "on_each_pair's_order": {"agree": 0, "disagree": 2, "too_close_to_tell": 1}, "mean_difference": 1.07, "mean_absolute_difference_as_percent_of_the_mean_size": 43.5, "mean_absolute_difference_in_changes_between_members_as_percent_of_their_mean_size": 176.9}}}]}